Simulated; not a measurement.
{"subject": "Diffusion of Zn along the Σ17 (410)[001] symmetric tilt boundary of Cu (fcc)", "series": ["Solutes and the host's own atoms diffusing along the Σ17 (410)[001] symmetric tilt boundary of Cu (fcc), in which the moving element changes", "Diffusion of Zn along grain boundaries of Cu (fcc), in which the boundary changes", "Diffusion of Zn along the Σ17 (410)[001] symmetric tilt boundary of metals, in which the host changes"], "method": "Plane-wave PAW r²SCAN, at a cutoff of 450 eV, with no spin–orbit coupling, zero-point energy, tunnelling or entropy. The periodic cell has 162 sites and one defect, 9.1 Å from its images. Its size is fixed, as are the atoms at its second boundary, 12.0 Å away. The perfect crystal's cell has 108 sites, and meshes that are about as dense. A learned potential proposed the defect's forms and the hops between them, some of several atoms at once, within about 4.5 Å of the boundary. An optimiser of ours then relaxed on r²SCAN's forces the forms that might be lowest, and the forms and saddles of the lowest routes, aiming at 0.03 eV/Å, on 4 k-points and with a Gaussian smearing of 0.25 eV. Those runs had no spin. It passed by those of the host's hops that the potential, corrected by the case's DFT results, put about 0.3 eV or more under their route's top. Hops in which atoms pass from site to site in a ring round the cell were left out. Each relaxed hop was traced from end to end, in steps that move no atom by more than about 1 Å, so a short one may have no points but its ends and its top. No frequencies were calculated. Each energy is a single point on 32 k-points, with a search for lower electronic states, extrapolated from a smearing of 0.15 eV. There the program solves a few k-points and interpolates to the rest, and the search's trials take a coarser mesh. The other methods are such single points on r²SCAN's deciding structures, on 32 k-points, scaled to their own volume of Cu: PBEsol (360 eV, lengths × 0.9964) and RPBE (360 eV, lengths × 1.0269). Lengths, charges and moments are r²SCAN's. A route is a chain of hops that carries Zn on without end, at least partly along the named direction, and its migration barrier is its highest point over that defect's lowest form. A guest and its vacancy or extra atom travel together, within about half the cell's width, so routes on which they part are left out. Each activation energy counts from the lowest state in its own cell, so where the boundary binds the mover it can have a higher one than the crystal and still carry more. An activation energy adds the cost of forming that defect from the lowest state of Zn in the same cell, with the host's atoms taken from or given to the perfect crystal.", "known_errors": "In random cases without a gap, a second search, twice as hard and on another potential, changed the easiest direction's value by 0.03 eV on average (2% of the mean value), and by over 0.1 eV in 4 of 32, and the other direction's by 0.02 eV on average (1% of the mean value), and by over 0.1 eV in 3 of 32. In tests, mostly of metals' grain boundaries, a new search in a cell of about twice the area changed the easiest direction's value by 0.15 eV on average (8% of the mean value), and by over 0.1 eV in 7 of 12, and the other direction's by 0.13 eV on average (6% of the mean value), and by over 0.1 eV in 3 of 11. One ordered boundary or interface at 0 K isn't a real one, which is more disordered and has many routes.", "lab_check": "This sort missed its lab check, of activation energies in metals. Differences between guests in one metal were off by 0.41 eV, or 148% of their measured size. Differences between metals' self-diffusion were off by 0.50 eV, or 54% of their measured size. Most guests' measurements are of the triple product, which includes segregation, and were compared with the route's top over the guest in the perfect crystal. The median of three of our higher-energy boundaries stood for a polycrystal. Each was taken in its easiest direction, though a real polycrystal needs the harder ones too.", "clean_boundary": {"method": "r²SCAN", "crystal": "fcc", "sigma": 17, "disorientation_deg": 28.07, "energy_J_m2": 0.984, "excess_volume_A": 0.25, "work_of_separation_J_m2": 2.79, "roomiest_hole_radius_A": 2.03, "roomiest_hole_radius_in_the_bulk_A": 1.79, "repeat_in_coincidence_cells": 1, "found_by": "A search of 1,750 trials on interatomic potentials, ranked by the learned PET-MAD, varied the grains' slide, the boundary's number of atoms and its repeat, at the crystal's composition. r²SCAN relaxed the lowest candidates, and this is the lowest of those that ended soundly, or the simplest that ties with it."}, "doubts": ["Some of these results are doubtful; see the notes after them."], "in_the_perfect_crystal": [{"defect": "Zn on a site", "searched": {"PET-MAD": {"starts": 5, "forms": 1}, "r²SCAN": {"forms": 1}}, "forms": [{"form": "A", "Zn": {"neighbours_A": {"Cu": [2.54, 2.54, 2.54, 2.54, 2.54, 2.54, 2.54, 2.54, 2.54, 2.55, 2.55, 2.55]}, "next_atom_beyond_those_A": 3.58, "Voronoi_volume_A3": 11.6, "from_the_nearest_Cu_site_A": 0.0, "Bader_charge_e": 0.24}, "over_the_lowest_form_eV": {"r²SCAN": 0.0}}], "lowest_form_over_the_lowest_state_of_Zn_here_eV": {"r²SCAN": 0.0, "PBEsol": 0.0, "RPBE": 0.0}}, {"defect": "Zn in place of Cu, with one Cu vacancy", "searched": {"PET-MAD": {"starts": 20, "forms": 8, "paths": 21}, "r²SCAN": {"forms": 8, "paths": 2, "further_tops_looked_at": 9}}, "forms": [{"form": "A", "Zn": {"neighbours_A": {"Cu": [2.5, 2.51, 2.51, 2.51, 2.53, 2.53, 2.56, 2.56, 2.57, 2.57, 2.6]}, "next_atom_beyond_those_A": 3.5, "Voronoi_volume_A3": 12.6, "from_the_nearest_Cu_site_A": 0.07, "Bader_charge_e": 0.24}, "emptiest_Cu_site_before_it_was_emptied": {"neighbours_A": {"Cu": [2.53, 2.53, 2.53, 2.53, 2.53, 2.53, 2.53, 2.53, 2.53, 2.53, 2.53, 2.53]}, "next_atom_beyond_those_A": 3.58, "Voronoi_volume_A3": 11.4}, "nearest_atom_to_that_site_now_A": 2.46, "Zn_to_that_A": 2.46, "over_the_lowest_form_eV": {"r²SCAN": 0.0}}, {"form": "B", "Zn": {"neighbours_A": {"Cu": [2.54, 2.54, 2.54, 2.54, 2.54, 2.54, 2.55, 2.55, 2.55, 2.55, 2.55, 2.55]}, "next_atom_beyond_those_A": 3.58, "Voronoi_volume_A3": 11.7, "from_the_nearest_Cu_site_A": 0.0, "Bader_charge_e": 0.25}, "emptiest_Cu_site_before_it_was_emptied": {"neighbours_A": {"Cu": [2.53, 2.53, 2.53, 2.53, 2.53, 2.53, 2.53, 2.53, 2.53, 2.53, 2.53, 2.53]}, "next_atom_beyond_those_A": 3.58, "Voronoi_volume_A3": 11.4}, "nearest_atom_to_that_site_now_A": 2.49, "Zn_to_that_A": 7.58, "over_the_lowest_form_eV": {"r²SCAN": 0.06}}, {"form": "C", "Zn": {"neighbours_A": {"Cu": [2.53, 2.54, 2.54, 2.54, 2.54, 2.54, 2.55, 2.55, 2.55, 2.55, 2.55, 2.55]}, "next_atom_beyond_those_A": 3.57, "Voronoi_volume_A3": 11.7, "from_the_nearest_Cu_site_A": 0.01, "Bader_charge_e": 0.24}, "emptiest_Cu_site_before_it_was_emptied": {"neighbours_A": {"Cu": [2.53, 2.53, 2.53, 2.53, 2.53, 2.53, 2.53, 2.53, 2.53, 2.53, 2.53, 2.53]}, "next_atom_beyond_those_A": 3.58, "Voronoi_volume_A3": 11.4}, "nearest_atom_to_that_site_now_A": 2.49, "Zn_to_that_A": 4.37, "over_the_lowest_form_eV": {"r²SCAN": 0.07}}], "lowest_form_over_the_lowest_state_of_Zn_here_eV": {"r²SCAN": 1.09, "PBEsol": 1.18, "RPBE": 0.94}, "main_hops": [{"hop": 1, "between_forms": ["A", "A"], "atoms_that_move_A": [["Zn", 2.39]], "Zn_at_the_top": {"neighbours_A": {"Cu": [2.34, 2.35, 2.35, 2.35, 2.73, 2.73, 2.74, 2.74]}, "next_atom_beyond_those_A": 3.32, "Voronoi_volume_A3": 14.5, "Bader_charge_e": 0.32}, "top_over_its_two_ends_eV": {"r²SCAN": [0.59, 0.59]}, "top_over_the_lowest_form_eV": {"r²SCAN": 0.59}}, {"hop": 2, "between_forms": ["A", "C"], "atoms_that_move_A": [["Cu", 2.46]], "Cu_at_the_top": {"neighbours_A": {"Cu": [2.33, 2.34, 2.34, 2.34, 2.72, 2.72, 2.72, 2.72]}, "next_atom_beyond_those_A": 3.27, "Voronoi_volume_A3": 14.4, "Bader_charge_e": 0.08}, "top_over_its_two_ends_eV": {"r²SCAN": [0.81, 0.74]}, "top_over_the_lowest_form_eV": {"r²SCAN": 0.81}}], "lowest_route_in_any_direction": {"hops_in_a_repeat": 7, "repeat_A": 2.53, "highest_hop": 2, "migration_barrier_eV": {"r²SCAN": 0.81, "PBEsol": 0.82, "RPBE": 0.7}}}, {"defect": "Zn as an interstitial, or on a site beside an interstitial Cu atom", "not_calculated": "The learned potential put this defect's forms, and any routes that it found, over 1 eV above another's."}], "at_the_boundary": [{"defect": "Zn on a site", "searched": {"PET-MAD": {"starts": 28, "forms": 12}, "r²SCAN": {"forms": 4}}, "forms": [{"form": "A", "Zn": {"height_A": 0.01, "neighbours_A": {"Cu": [2.59, 2.59, 2.65, 2.65, 2.66, 2.66, 2.86, 2.88, 2.89, 2.9, 2.91, 2.91, 2.96, 2.99]}, "next_atom_beyond_those_A": 3.59, "Voronoi_volume_A3": 14.7, "from_the_nearest_Cu_site_A": 0.01, "Bader_charge_e": 0.34}, "over_the_lowest_form_eV": {"r²SCAN": 0.0}}], "lowest_form_over_the_lowest_state_of_Zn_here_eV": {"r²SCAN": 0.0, "PBEsol": 0.0, "RPBE": 0.0}}, {"defect": "Zn in place of Cu, with one Cu vacancy", "searched": {"PET-MAD": {"starts": 256, "forms": 240, "paths": 415}, "r²SCAN": {"forms": 26, "paths": 20, "further_tops_looked_at": 16}}, "forms": [{"form": "A", "Zn": {"height_A": 0.0, "neighbours_A": {"Cu": [2.59, 2.59, 2.67, 2.68, 2.68, 2.68, 2.79, 2.79, 2.87, 2.87, 2.87, 2.87, 2.96, 2.97]}, "next_atom_beyond_those_A": 3.61, "Voronoi_volume_A3": 14.6, "from_the_nearest_Cu_site_A": 0.01, "Bader_charge_e": 0.34}, "emptiest_Cu_site_before_it_was_emptied": {"height_A": 0.0, "neighbours_A": {"Cu": [2.37, 2.37, 2.38, 2.38, 2.38, 2.38, 2.43, 2.43, 2.54, 2.54]}, "next_atom_beyond_those_A": 3.29, "Voronoi_volume_A3": 10.8}, "nearest_atom_to_that_site_now_A": 2.18, "Zn_to_that_A": 3.66, "over_the_lowest_form_eV": {"r²SCAN": 0.0}}, {"form": "B", "Zn": {"height_A": 0.0, "neighbours_A": {"Cu": [2.58, 2.6, 2.63, 2.63, 2.65, 2.65, 2.87, 2.88, 2.88, 2.89, 2.91, 2.91, 2.94, 2.95]}, "next_atom_beyond_those_A": 3.56, "Voronoi_volume_A3": 14.6, "from_the_nearest_Cu_site_A": 0.04, "Bader_charge_e": 0.34}, "emptiest_Cu_site_before_it_was_emptied": {"height_A": 0.0, "neighbours_A": {"Cu": [2.37, 2.37, 2.38, 2.38, 2.38, 2.38, 2.43, 2.43, 2.54, 2.54]}, "next_atom_beyond_those_A": 3.29, "Voronoi_volume_A3": 10.8}, "nearest_atom_to_that_site_now_A": 2.19, "Zn_to_that_A": 4.09, "over_the_lowest_form_eV": {"r²SCAN": 0.02}}, {"form": "C", "Zn": {"height_A": 0.0, "neighbours_A": {"Cu": [2.53, 2.53, 2.53, 2.53, 2.58, 2.58, 2.59, 2.59, 2.6, 2.61, 2.62]}, "next_atom_beyond_those_A": 3.56, "Voronoi_volume_A3": 12.6, "from_the_nearest_Cu_site_A": 0.07, "Bader_charge_e": 0.19}, "emptiest_Cu_site_before_it_was_emptied": {"height_A": 0.0, "neighbours_A": {"Cu": [2.37, 2.37, 2.38, 2.38, 2.38, 2.38, 2.43, 2.43, 2.54, 2.54]}, "next_atom_beyond_those_A": 3.29, "Voronoi_volume_A3": 10.8}, "nearest_atom_to_that_site_now_A": 2.18, "Zn_to_that_A": 2.6, "over_the_lowest_form_eV": {"r²SCAN": 0.08}}, {"form": "D", "Zn": {"height_A": 1.27, "neighbours_A": {"Cu": [2.4, 2.46, 2.5, 2.51, 2.59, 2.61, 2.64, 2.65, 2.69, 2.72, 2.78]}, "next_atom_beyond_those_A": 3.26, "Voronoi_volume_A3": 13.3, "from_the_nearest_Cu_site_A": 0.32, "Bader_charge_e": 0.29}, "emptiest_Cu_site_before_it_was_emptied": {"height_A": 0.0, "neighbours_A": {"Cu": [2.37, 2.37, 2.38, 2.38, 2.38, 2.38, 2.43, 2.43, 2.54, 2.54]}, "next_atom_beyond_those_A": 3.29, "Voronoi_volume_A3": 10.8}, "nearest_atom_to_that_site_now_A": 2.08, "Zn_to_that_A": 2.08, "over_the_lowest_form_eV": {"r²SCAN": 0.09}}, {"form": "E", "Zn": {"height_A": 1.1, "neighbours_A": {"Cu": [2.28, 2.42, 2.45, 2.45, 2.47, 2.48, 2.48, 2.65, 2.65]}, "next_atom_beyond_those_A": 3.44, "Voronoi_volume_A3": 12.5, "from_the_nearest_Cu_site_A": 0.06, "Bader_charge_e": 0.16}, "emptiest_Cu_site_before_it_was_emptied": {"height_A": 0.0, "neighbours_A": {"Cu": [2.37, 2.37, 2.38, 2.38, 2.38, 2.38, 2.43, 2.43, 2.54, 2.54]}, "next_atom_beyond_those_A": 3.29, "Voronoi_volume_A3": 10.8}, "nearest_atom_to_that_site_now_A": 2.18, "Zn_to_that_A": 2.37, "over_the_lowest_form_eV": {"r²SCAN": 0.1}}, {"form": "F", "Zn": {"height_A": 1.84, "neighbours_A": {"Cu": [2.45, 2.45, 2.49, 2.54, 2.54, 2.73, 2.73, 2.73, 2.87, 2.87, 2.95, 3.11]}, "next_atom_beyond_those_A": 3.43, "Voronoi_volume_A3": 13.9, "from_the_nearest_Cu_site_A": 0.48, "Bader_charge_e": 0.24}, "emptiest_Cu_site_before_it_was_emptied": {"height_A": 1.15, "neighbours_A": {"Cu": [2.31, 2.37, 2.43, 2.43, 2.43, 2.48, 2.55, 2.55, 2.65, 2.65]}, "next_atom_beyond_those_A": 3.39, "Voronoi_volume_A3": 11.9}, "nearest_atom_to_that_site_now_A": 1.93, "Zn_to_that_A": 1.93, "over_the_lowest_form_eV": {"r²SCAN": 0.21}}, {"form": "G", "Zn": {"height_A": 1.43, "neighbours_A": {"Cu": [2.39, 2.39, 2.47, 2.49, 2.53, 2.55, 2.57, 2.6, 2.64, 2.67, 2.67, 2.96]}, "next_atom_beyond_those_A": 3.52, "Voronoi_volume_A3": 12.2, "from_the_nearest_Cu_site_A": 0.14, "Bader_charge_e": 0.26}, "emptiest_Cu_site_before_it_was_emptied": {"height_A": 1.15, "neighbours_A": {"Cu": [2.31, 2.37, 2.43, 2.43, 2.43, 2.48, 2.55, 2.55, 2.65, 2.65]}, "next_atom_beyond_those_A": 3.39, "Voronoi_volume_A3": 11.9}, "nearest_atom_to_that_site_now_A": 1.94, "Zn_to_that_A": 3.56, "over_the_lowest_form_eV": {"r²SCAN": 0.37}}, {"form": "H", "Zn": {"height_A": 0.0, "neighbours_A": {"Cu": [2.37, 2.38, 2.38, 2.39, 2.4, 2.4, 2.44, 2.47, 2.55, 2.56]}, "next_atom_beyond_those_A": 3.29, "Voronoi_volume_A3": 10.9, "from_the_nearest_Cu_site_A": 0.05, "Bader_charge_e": 0.15}, "emptiest_Cu_site_before_it_was_emptied": {"height_A": 1.15, "neighbours_A": {"Cu": [2.31, 2.37, 2.43, 2.43, 2.43, 2.48, 2.55, 2.55, 2.65, 2.65]}, "next_atom_beyond_those_A": 3.39, "Voronoi_volume_A3": 11.9}, "nearest_atom_to_that_site_now_A": 1.96, "Zn_to_that_A": 4.38, "over_the_lowest_form_eV": {"r²SCAN": 0.42}}, {"form": "I", "Zn": {"height_A": 0.8, "neighbours_A": {"Cu": [2.33, 2.33, 2.44, 2.45, 2.51, 2.54, 2.6, 2.68, 2.83]}, "next_atom_beyond_those_A": 2.97, "Voronoi_volume_A3": 13.2, "from_the_nearest_Cu_site_A": 1.42, "Bader_charge_e": 0.25}, "emptiest_Cu_site_before_it_was_emptied": {"height_A": 1.15, "neighbours_A": {"Cu": [2.31, 2.37, 2.43, 2.43, 2.43, 2.48, 2.55, 2.55, 2.65, 2.65]}, "next_atom_beyond_those_A": 3.39, "Voronoi_volume_A3": 11.9}, "nearest_atom_to_that_site_now_A": 1.66, "Zn_to_that_A": 1.66, "over_the_lowest_form_eV": {"r²SCAN": 0.48}}, {"form": "J", "Zn": {"height_A": 1.13, "neighbours_A": {"Cu": [2.32, 2.41, 2.43, 2.45, 2.49, 2.55, 2.59, 2.63, 2.66, 2.7]}, "next_atom_beyond_those_A": 3.4, "Voronoi_volume_A3": 12.5, "from_the_nearest_Cu_site_A": 0.11, "Bader_charge_e": 0.19}, "emptiest_Cu_site_before_it_was_emptied": {"height_A": 1.85, "neighbours_A": {"Cu": [2.37, 2.43, 2.43, 2.49, 2.56, 2.56, 2.59, 2.59, 2.59, 2.59, 2.62, 2.85]}, "next_atom_beyond_those_A": 3.44, "Voronoi_volume_A3": 11.7}, "nearest_atom_to_that_site_now_A": 2.06, "Zn_to_that_A": 4.11, "over_the_lowest_form_eV": {"r²SCAN": 0.64}}, {"form": "K", "Zn": {"height_A": 0.02, "neighbours_A": {"Cu": [2.38, 2.39, 2.39, 2.4, 2.4, 2.4, 2.43, 2.49, 2.54, 2.56]}, "next_atom_beyond_those_A": 3.29, "Voronoi_volume_A3": 11.0, "from_the_nearest_Cu_site_A": 0.02, "Bader_charge_e": 0.15}, "emptiest_Cu_site_before_it_was_emptied": {"height_A": 1.85, "neighbours_A": {"Cu": [2.37, 2.43, 2.43, 2.49, 2.56, 2.56, 2.59, 2.59, 2.59, 2.59, 2.62, 2.85]}, "next_atom_beyond_those_A": 3.44, "Voronoi_volume_A3": 11.7}, "nearest_atom_to_that_site_now_A": 2.04, "Zn_to_that_A": 4.28, "over_the_lowest_form_eV": {"r²SCAN": 0.76}}], "main_hops": [{"hop": 1, "between_forms": ["D", "one that isn't listed"], "atoms_that_move_A": [["Cu", 1.86]], "Cu_at_the_top": {"height_A": 0.47, "neighbours_A": {"Cu": [2.34, 2.36, 2.49, 2.52, 2.55, 2.65, 2.73, 2.78], "Zn": [2.38]}, "next_atom_beyond_those_A": 2.94, "Voronoi_volume_A3": 13.6, "Bader_charge_e": 0.02}, "top_over_the_lowest_form_eV": {"r²SCAN": 0.59}}, {"hop": 2, "between_forms": ["I", "E"], "atoms_that_move_A": [["Cu", 2.2], ["Zn", 1.64]], "Zn_at_the_top": {"height_A": 1.03, "neighbours_A": {"Cu": [2.3, 2.34, 2.34, 2.5, 2.51, 2.58, 2.65]}, "next_atom_beyond_those_A": 3.02, "Voronoi_volume_A3": 13.6, "Bader_charge_e": 0.24}, "top_over_its_two_ends_eV": {"r²SCAN": [0.12, 0.5]}, "top_over_the_lowest_form_eV": {"r²SCAN": 0.6}}, {"hop": 3, "between_forms": ["G", "D"], "atoms_that_move_A": [["Cu", 2.22]], "Cu_at_the_top": {"height_A": 0.59, "neighbours_A": {"Cu": [2.29, 2.29, 2.31, 2.51, 2.53, 2.58], "Zn": [2.52]}, "next_atom_beyond_those_A": 3.08, "Voronoi_volume_A3": 13.4, "Bader_charge_e": -0.01}, "top_over_its_two_ends_eV": {"r²SCAN": [0.3, 0.58]}, "top_over_the_lowest_form_eV": {"r²SCAN": 0.67}}, {"hop": 4, "between_forms": ["F", "J"], "atoms_that_move_A": [["Cu", 2.14], ["Zn", 1.86]], "Zn_at_the_top": {"height_A": 1.17, "neighbours_A": {"Cu": [2.34, 2.42, 2.43, 2.5, 2.58, 2.58, 2.66, 2.7, 2.7, 2.72]}, "next_atom_beyond_those_A": 3.31, "Voronoi_volume_A3": 13.0, "Bader_charge_e": 0.22}, "top_over_its_two_ends_eV": {"r²SCAN": [0.49, 0.06]}, "top_over_the_lowest_form_eV": {"r²SCAN": 0.7}}, {"hop": 5, "between_forms": ["K", "one that isn't listed"], "atoms_that_move_A": [["Cu", 1.9]], "Cu_at_the_top": {"height_A": 0.56, "neighbours_A": {"Cu": [2.35, 2.35, 2.41, 2.42, 2.46, 2.67, 2.68, 2.69]}, "next_atom_beyond_those_A": 2.95, "Voronoi_volume_A3": 13.6, "Bader_charge_e": 0.02}, "top_over_the_lowest_form_eV": {"r²SCAN": 0.81}}, {"hop": 6, "between_forms": ["one that isn't listed", "one that isn't listed"], "atoms_that_move_A": [["Cu", 2.19], ["Cu", 2.16], ["Cu", 1.53], ["Cu", 1.47]], "Cu_at_the_top": {"height_A": 1.9, "neighbours_A": {"Cu": [2.36, 2.41, 2.49, 2.56, 2.56, 2.58, 2.65, 2.68, 2.79]}, "next_atom_beyond_those_A": 3.08, "Voronoi_volume_A3": 13.8, "Bader_charge_e": 0.04}, "top_over_the_lowest_form_eV": {"r²SCAN": 0.85}}, {"hop": 7, "between_forms": ["one that isn't listed", "one that isn't listed"], "atoms_that_move_A": [["Cu", 2.21], ["Cu", 2.09]], "Cu_at_the_top": {"height_A": 1.89, "neighbours_A": {"Cu": [2.36, 2.4, 2.5, 2.57, 2.57, 2.57, 2.63, 2.69, 2.85]}, "next_atom_beyond_those_A": 3.06, "Voronoi_volume_A3": 14.0, "Bader_charge_e": 0.04}, "top_over_the_lowest_form_eV": {"r²SCAN": 0.86}}, {"hop": 8, "between_forms": ["K", "H"], "atoms_that_move_A": [["Cu", 2.19], ["Cu", 2.06]], "Cu_at_the_top": {"height_A": 1.91, "neighbours_A": {"Cu": [2.37, 2.41, 2.51, 2.54, 2.54, 2.6, 2.62, 2.65]}, "next_atom_beyond_those_A": 2.96, "Voronoi_volume_A3": 14.0, "Bader_charge_e": 0.04}, "top_over_its_two_ends_eV": {"r²SCAN": [0.11, 0.44]}, "top_over_the_lowest_form_eV": {"r²SCAN": 0.87}}], "lowest_route_along_[001]": {"hops_in_a_repeat": 10, "repeat_A": {"[001]": 3.58, "[1-40]": 0.0}, "highest_hop": 3, "migration_barrier_eV": {"r²SCAN": 0.67, "PBEsol": 0.68, "RPBE": 0.59}}, "lowest_route_along_[1-40]": {"hops_in_a_repeat": 19, "repeat_A": {"[001]": 1.79, "[1-40]": 7.37}, "highest_hop": 8, "migration_barrier_eV": {"r²SCAN": 0.87, "PBEsol": 0.91, "RPBE": 0.77}}}, {"defect": "Zn as an interstitial, or on a site beside an interstitial Cu atom", "searched": {"PET-MAD": {"starts": 164, "forms": 100, "paths": 871}, "r²SCAN": {"forms": 14, "paths": 7, "further_tops_looked_at": 3}}, "forms": [{"form": "A", "Zn": {"height_A": 0.03, "neighbours_A": {"Cu": [2.31, 2.42, 2.43, 2.57, 2.6, 2.85, 2.86, 2.9, 2.91]}, "next_atom_beyond_those_A": 3.03, "Voronoi_volume_A3": 13.9, "from_the_nearest_Cu_site_A": 0.46, "Bader_charge_e": 0.32}, "Cu_atom_farthest_off_a_site": {"height_A": 0.01, "neighbours_A": {"Zn": [2.31], "Cu": [2.33, 2.34, 2.36, 2.36, 2.36, 2.36, 2.5, 2.5, 2.72, 2.75]}, "next_atom_beyond_those_A": 3.6, "Voronoi_volume_A3": 10.4, "from_the_nearest_Cu_site_A": 1.85}, "Zn_to_that_A": 2.31, "host_atoms_well_off_their_sites": 1, "over_the_lowest_form_eV": {"r²SCAN": 0.0}}, {"form": "B", "Zn": {"height_A": 1.13, "neighbours_A": {"Cu": [2.33, 2.41, 2.46, 2.47, 2.47, 2.55, 2.59, 2.59, 2.69, 2.7]}, "next_atom_beyond_those_A": 3.28, "Voronoi_volume_A3": 12.6, "from_the_nearest_Cu_site_A": 0.03, "Bader_charge_e": 0.21}, "Cu_atom_farthest_off_a_site": {"height_A": 0.12, "neighbours_A": {"Cu": [2.3, 2.32, 2.35, 2.35, 2.36, 2.37, 2.37, 2.52, 2.52, 2.59, 2.89]}, "next_atom_beyond_those_A": 3.64, "Voronoi_volume_A3": 10.4, "from_the_nearest_Cu_site_A": 1.83}, "Zn_to_that_A": 5.46, "host_atoms_well_off_their_sites": 1, "over_the_lowest_form_eV": {"r²SCAN": 0.03}}, {"form": "C", "Zn": {"height_A": 0.01, "neighbours_A": {"Cu": [2.44, 2.53, 2.55, 2.56, 2.58, 2.59, 2.59, 2.61, 2.63, 2.67, 2.67, 2.77]}, "next_atom_beyond_those_A": 3.47, "Voronoi_volume_A3": 12.5, "from_the_nearest_Cu_site_A": 0.11, "Bader_charge_e": 0.24}, "Cu_atom_farthest_off_a_site": {"height_A": 0.1, "neighbours_A": {"Cu": [2.29, 2.32, 2.35, 2.35, 2.36, 2.37, 2.37, 2.52, 2.52, 2.61, 2.85]}, "next_atom_beyond_those_A": 3.63, "Voronoi_volume_A3": 10.4, "from_the_nearest_Cu_site_A": 1.82}, "Zn_to_that_A": 4.15, "host_atoms_well_off_their_sites": 1, "over_the_lowest_form_eV": {"r²SCAN": 0.05}}, {"form": "D", "Zn": {"height_A": 1.12, "neighbours_A": {"Cu": [2.35, 2.38, 2.38, 2.4, 2.48, 2.5, 2.59, 2.59, 2.6]}, "next_atom_beyond_those_A": 2.97, "Voronoi_volume_A3": 12.2, "from_the_nearest_Cu_site_A": 0.34, "Bader_charge_e": 0.22}, "Cu_atom_farthest_off_a_site": {"height_A": 0.0, "neighbours_A": {"Cu": [2.31, 2.34, 2.35, 2.35, 2.35, 2.37, 2.52, 2.52, 2.71, 2.74], "Zn": [2.4]}, "next_atom_beyond_those_A": 3.63, "Voronoi_volume_A3": 10.5, "from_the_nearest_Cu_site_A": 1.83}, "Zn_to_that_A": 2.4, "host_atoms_well_off_their_sites": 1, "over_the_lowest_form_eV": {"r²SCAN": 0.08}}, {"form": "E", "Zn": {"height_A": 1.7, "neighbours_A": {"Cu": [2.35, 2.37, 2.45, 2.45, 2.46, 2.46, 2.49, 2.49, 2.52, 2.61, 2.89, 2.9]}, "next_atom_beyond_those_A": 3.33, "Voronoi_volume_A3": 11.2, "from_the_nearest_Cu_site_A": 0.22, "Bader_charge_e": 0.24}, "Cu_atom_farthest_off_a_site": {"height_A": 0.05, "neighbours_A": {"Cu": [2.29, 2.36, 2.36, 2.36, 2.36, 2.36, 2.53, 2.54, 2.66, 2.79], "Zn": [2.35]}, "next_atom_beyond_those_A": 3.65, "Voronoi_volume_A3": 10.5, "from_the_nearest_Cu_site_A": 1.82}, "Zn_to_that_A": 2.35, "host_atoms_well_off_their_sites": 1, "over_the_lowest_form_eV": {"r²SCAN": 0.19}}, {"form": "F", "Zn": {"height_A": 0.1, "neighbours_A": {"Cu": [2.31, 2.35, 2.36, 2.37, 2.38, 2.38, 2.4, 2.55, 2.55, 2.62, 2.85]}, "next_atom_beyond_those_A": 3.65, "Voronoi_volume_A3": 10.7, "from_the_nearest_Cu_site_A": 1.8, "Bader_charge_e": 0.16}, "over_the_lowest_form_eV": {"r²SCAN": 0.19}}], "main_hops": [{"hop": 1, "between_forms": ["F", "D"], "atoms_that_move_A": [["Cu", 1.93], ["Zn", 1.83]], "Zn_at_the_top": {"height_A": 0.44, "neighbours_A": {"Cu": [2.33, 2.35, 2.36, 2.4, 2.42, 2.49, 2.49, 2.59, 2.6]}, "next_atom_beyond_those_A": 2.88, "Voronoi_volume_A3": 11.7, "Bader_charge_e": 0.21}, "top_over_its_two_ends_eV": {"r²SCAN": [0.06, 0.18]}, "top_over_the_lowest_form_eV": {"r²SCAN": 0.26}}, {"hop": 2, "between_forms": ["D", "D"], "atoms_that_move_A": [["Cu", 2.06], ["Cu", 2.06]], "Cu_at_the_top": {"height_A": 0.73, "neighbours_A": {"Cu": [2.32, 2.36, 2.37, 2.44, 2.49, 2.51, 2.55], "Zn": [2.34]}, "next_atom_beyond_those_A": 2.9, "Voronoi_volume_A3": 12.0, "Bader_charge_e": -0.05}, "top_over_its_two_ends_eV": {"r²SCAN": [0.24, 0.24]}, "top_over_the_lowest_form_eV": {"r²SCAN": 0.31}}, {"hop": 3, "between_forms": ["one that isn't listed", "one that isn't listed"], "atoms_that_move_A": [["Cu", 2.55], ["Zn", 2.35], ["Cu", 2.25], ["Cu", 2.04]], "Zn_at_the_top": {"height_A": 1.18, "neighbours_A": {"Cu": [2.35, 2.35, 2.36, 2.4, 2.4, 2.44, 2.56, 2.56, 2.67]}, "next_atom_beyond_those_A": 3.06, "Voronoi_volume_A3": 12.1, "Bader_charge_e": 0.19}, "top_over_the_lowest_form_eV": {"r²SCAN": 1.16}}, {"hop": 4, "between_forms": ["C", "E"], "atoms_that_move_A": [["Zn", 2.63], ["Cu", 2.38], ["Cu", 2.13], ["Cu", 1.9]], "Zn_at_the_top": {"height_A": 0.99, "neighbours_A": {"Cu": [2.32, 2.35, 2.37, 2.38, 2.54, 2.57, 2.6, 2.61, 2.65, 2.69]}, "next_atom_beyond_those_A": 3.16, "Voronoi_volume_A3": 12.2, "Bader_charge_e": 0.25}, "top_over_its_two_ends_eV": {"r²SCAN": [1.16, 1.02]}, "top_over_the_lowest_form_eV": {"r²SCAN": 1.21}}], "lowest_route_along_[001]": {"hops_in_a_repeat": 3, "repeat_A": {"[001]": 3.58, "[1-40]": 0.0}, "highest_hop": 2, "migration_barrier_eV": {"r²SCAN": 0.31, "PBEsol": 0.32, "RPBE": 0.29}}, "lowest_route_along_[1-40]": {"highest_hop": 4, "migration_barrier_eV": {"r²SCAN": 1.21, "PBEsol": 1.27, "RPBE": 1.05}}}], "result": {"in the perfect crystal": {"carried_in_r²SCAN_by": "Zn in place of Cu, with one Cu vacancy", "activation_energy_eV": {"r²SCAN": 1.91, "PBEsol": 2.01, "RPBE": 1.64}}, "along [001]": {"carried_in_r²SCAN_by": "Zn as an interstitial, or on a site beside an interstitial Cu atom", "activation_energy_eV": {"r²SCAN": 0.66, "PBEsol": 0.67, "RPBE": 0.6}}, "along [1-40]": {"carried_in_r²SCAN_by": "Zn in place of Cu, with one Cu vacancy", "activation_energy_eV": {"r²SCAN": 1.29, "PBEsol": 1.37, "RPBE": 1.13}}, "segregation_energy_eV_negative_if_bound": {"r²SCAN": -0.19, "PBEsol": -0.21, "RPBE": -0.18}, "easiest_top_over_the_lowest_state_in_the_perfect_crystal_eV": {"r²SCAN": 0.47, "PBEsol": 0.46, "RPBE": 0.42}, "easiest_direction_less_the_perfect_crystal_eV": {"r²SCAN": -1.25, "PBEsol": -1.34, "RPBE": -1.04}, "agreement": "The methods agree on the sign. In r²SCAN, PBEsol and RPBE the activation energy is lower along the boundary. They span 0.30 eV, or 22% of the largest.", "with_the_segregation_energy_counted": {"about": "That difference plus the segregation energy is the change in the activation energy of the flux of Zn, while it's dilute and in equilibrium with the perfect crystal. A strongly bound one soon fills its sites, and then gains less.", "easiest_direction_less_the_perfect_crystal_eV": {"r²SCAN": -1.44, "PBEsol": -1.55, "RPBE": -1.22}, "agreement": "The methods agree on the sign. In r²SCAN, PBEsol and RPBE that flux has a lower activation energy along the boundary. They span 0.33 eV, or 21% of the largest."}, "log10_rates": {"about": "The common logarithm of (kT/h) exp(−E/kT), per second, with that activation energy as E. The prefactor is assumed, and entropies and correlation are left out, so it may be off by a few powers of ten.", "at_100_C": {"easiest direction": {"r²SCAN": 4.0, "PBEsol": 3.8, "RPBE": 4.8, "spread": 1.0}, "perfect crystal": {"r²SCAN": -12.9, "PBEsol": -14.3, "RPBE": -9.3, "spread": 5.0}}, "at_400_C": {"easiest direction": {"r²SCAN": 8.2, "PBEsol": 8.1, "RPBE": 8.7, "spread": 0.6}, "perfect crystal": {"r²SCAN": -1.2, "PBEsol": -1.9, "RPBE": 0.9, "spread": 2.8}}}}, "structures": {"of": "Zn as an interstitial, or on a site beside an interstitial Cu atom, at the boundary, relaxed in r²SCAN", "cell_A": [[5.3635, -7.3714, 0.0], [5.3635, 7.3714, 0.0], [0.0, 0.0, 23.923]], "boundary_at_z_A": 11.96, "symbols": "Cu Cu Cu Cu Cu Cu Cu Cu Cu Cu Cu Cu Cu Cu Cu Cu Cu Cu Cu Cu Cu Cu Cu Cu Cu Cu Cu Cu Cu Cu Cu Cu Cu Cu Cu Cu Cu Cu Cu Cu Cu Cu Cu Cu Cu Cu Cu Cu Cu Cu Cu Cu Cu Cu Cu Cu Cu Cu Cu Cu Cu Cu Cu Cu Cu Cu Cu Cu Cu Cu Cu Cu Cu Cu Cu Cu Cu Cu Cu Cu Cu Cu Cu Cu Cu Cu Cu Cu Cu Cu Cu Cu Cu Cu Cu Cu Cu Cu Cu Cu Cu Cu Cu Cu Cu Cu Cu Cu Cu Cu Cu Cu Cu Cu Cu Cu Cu Cu Cu Cu Cu Cu Cu Cu Cu Cu Cu Cu Cu Cu Cu Cu Cu Cu Cu Cu Cu Cu Cu Cu Cu Cu Cu Cu Cu Cu Cu Cu Cu Cu Cu Cu Cu Cu Cu Cu Cu Cu Cu Cu Cu Cu Zn", "lowest_form_A": [[1.79, 3.15, 0.0], [0.0, 5.0, 0.0], [1.79, 6.81, 0.0], [0.0, 1.58, 1.15], [0.0, 7.17, 1.53], [1.79, 5.32, 1.85], [1.79, 5.32, 22.07], [0.0, 7.17, 22.39], [0.0, 1.58, 22.77], [5.36, 3.15, 0.0], [3.58, 5.0, 0.0], [5.36, 6.81, 0.0], [3.58, 1.58, 1.15], [3.58, 7.17, 1.53], [5.36, 5.32, 1.85], [5.36, 5.32, 22.07], [3.58, 7.17, 22.39], [3.58, 1.58, 22.77], [8.94, 3.15, 0.0], [7.15, 5.0, 0.0], [8.94, 6.81, 0.0], [7.15, 1.58, 1.15], [7.15, 7.17, 1.53], [8.94, 5.32, 1.85], [8.94, 5.32, 22.07], [7.15, 7.17, 22.39], [7.15, 1.58, 22.77], [0.0, 3.71, 2.18], [1.79, 2.01, 2.72], [0.0, 0.19, 3.19], [0.0, 5.82, 3.6], [1.78, 4.12, 4.01], [0.0, 2.4, 4.42], [1.79, 0.65, 4.87], [1.78, 6.26, 5.34], [0.0, 4.54, 5.77], [1.78, 2.82, 6.16], [0.0, 1.1, 6.58], [0.01, 6.7, 7.08], [1.78, 4.96, 7.53], [0.01, 3.26, 7.93], [1.79, 1.54, 8.31], [1.83, 7.16, 8.72], [0.01, 5.37, 9.32], [1.82, 3.63, 9.73], [0.01, 2.02, 10.07], [1.78, 0.22, 10.4], [2.02, 5.74, 10.77], [0.01, 6.07, 11.95], [1.92, 2.28, 11.96], [0.01, 0.59, 11.96], [2.02, 5.73, 13.14], [1.78, 0.21, 13.51], [0.01, 2.0, 13.86], [1.82, 3.62, 14.2], [0.01, 5.36, 14.6], [1.82, 7.15, 15.2], [1.79, 1.53, 15.61], [0.0, 3.25, 16.0], [1.78, 4.96, 16.4], [0.0, 6.7, 16.85], [0.0, 1.09, 17.34], [1.78, 2.82, 17.76], [0.0, 4.54, 18.16], [1.78, 6.26, 18.58], [1.79, 0.65, 19.05], [0.0, 2.4, 19.5], [1.78, 4.12, 19.91], [0.0, 5.82, 20.32], [0.0, 0.19, 20.73], [1.79, 2.01, 21.2], [0.0, 3.71, 21.74], [3.58, 3.71, 2.19], [5.36, 2.0, 2.73], [3.58, 0.19, 3.2], [3.57, 5.82, 3.6], [5.36, 4.12, 4.01], [3.57, 2.4, 4.42], [5.37, 0.64, 4.89], [5.37, 6.27, 5.32], [3.56, 4.54, 5.75], [5.37, 2.82, 6.13], [3.57, 1.09, 6.58], [3.59, 6.72, 7.02], [5.37, 4.94, 7.44], [3.58, 3.24, 7.9], [5.37, 1.57, 8.26], [5.37, 7.17, 8.71], [3.66, 5.35, 9.14], [5.38, 3.64, 9.76], [3.59, 2.02, 10.08], [5.37, 0.31, 10.26], [5.38, 5.8, 10.8], [3.7, 4.15, 11.96], [5.37, 2.3, 11.96], [3.63, 0.49, 11.96], [5.36, 5.8, 13.12], [5.37, 0.3, 13.65], [3.59, 2.01, 13.84], [5.37, 3.63, 14.16], [3.65, 5.35, 14.79], [5.37, 7.16, 15.21], [5.37, 1.56, 15.66], [3.58, 3.23, 16.02], [5.37, 4.93, 16.48], [3.58, 6.71, 16.9], [3.57, 1.08, 17.34], [5.37, 2.82, 17.79], [3.56, 4.54, 18.17], [5.37, 6.27, 18.6], [5.37, 0.64, 19.04], [3.57, 2.4, 19.51], [5.36, 4.12, 19.92], [3.57, 5.82, 20.32], [3.58, 0.19, 20.72], [5.36, 2.0, 21.19], [3.58, 3.71, 21.74], [7.15, 3.71, 2.19], [8.94, 2.01, 2.72], [7.15, 0.19, 3.2], [7.16, 5.82, 3.6], [8.95, 4.12, 4.01], [7.16, 2.4, 4.42], [8.94, 0.65, 4.87], [8.95, 6.27, 5.34], [7.17, 4.54, 5.75], [8.95, 2.82, 6.16], [7.16, 1.09, 6.58], [7.15, 6.72, 7.02], [8.96, 4.96, 7.53], [7.16, 3.24, 7.9], [8.95, 1.54, 8.31], [8.92, 7.16, 8.72], [7.09, 5.36, 9.13], [8.92, 3.63, 9.73], [7.16, 2.02, 10.08], [8.97, 0.22, 10.4], [8.72, 5.74, 10.78], [7.04, 4.15, 11.98], [8.82, 2.28, 11.96], [7.12, 0.49, 11.96], [8.73, 5.74, 13.15], [8.96, 0.21, 13.52], [7.15, 2.01, 13.84], [8.92, 3.62, 14.19], [7.09, 5.35, 14.78], [8.92, 7.15, 15.2], [8.94, 1.53, 15.61], [7.16, 3.23, 16.02], [8.96, 4.96, 16.39], [7.15, 6.71, 16.9], [7.16, 1.08, 17.34], [8.95, 2.82, 17.76], [7.17, 4.54, 18.17], [8.95, 6.26, 18.58], [8.94, 0.65, 19.05], [7.16, 2.4, 19.51], [8.95, 4.11, 19.91], [7.16, 5.82, 20.32], [7.15, 0.19, 20.72], [8.94, 2.01, 21.2], [7.15, 3.71, 21.74], [0.01, 3.76, 12.0]], "top_of_the_easiest_route_A": [[1.79, 3.15, 0.0], [0.0, 5.0, 0.0], [1.79, 6.81, 0.0], [0.0, 1.58, 1.15], [0.0, 7.17, 1.53], [1.79, 5.32, 1.85], [1.79, 5.32, 22.07], [0.0, 7.17, 22.39], [0.0, 1.58, 22.77], [5.36, 3.15, 0.0], [3.58, 5.0, 0.0], [5.36, 6.81, 0.0], [3.58, 1.58, 1.15], [3.58, 7.17, 1.53], [5.36, 5.32, 1.85], [5.36, 5.32, 22.07], [3.58, 7.17, 22.39], [3.58, 1.58, 22.77], [8.94, 3.15, 0.0], [7.15, 5.0, 0.0], [8.94, 6.81, 0.0], [7.15, 1.58, 1.15], [7.15, 7.17, 1.53], [8.94, 5.32, 1.85], [8.94, 5.32, 22.07], [7.15, 7.17, 22.39], [7.15, 1.58, 22.77], [-0.0, 3.72, 2.18], [1.79, 2.03, 2.71], [-0.0, 0.22, 3.19], [-0.0, 5.84, 3.6], [1.78, 4.15, 4.01], [0.0, 2.45, 4.41], [1.78, 0.7, 4.86], [1.78, 6.32, 5.34], [-0.0, 4.6, 5.77], [1.78, 2.89, 6.17], [0.02, 1.18, 6.57], [-0.0, 6.81, 7.04], [1.78, 5.05, 7.51], [0.02, 3.34, 7.96], [1.78, 1.68, 8.37], [1.8, 7.22, 8.81], [-0.06, 5.51, 9.13], [1.76, 3.98, 9.93], [0.08, 2.19, 10.18], [1.77, 0.28, 10.43], [-0.03, 3.79, 12.45], [1.83, 2.25, 12.06], [-0.02, 0.56, 11.99], [2.92, 5.76, 11.23], [1.81, 0.07, 13.47], [-0.02, 1.85, 13.95], [1.81, 3.47, 14.3], [-0.03, 5.23, 14.78], [1.8, 7.07, 15.26], [1.81, 1.4, 15.63], [-0.01, 3.13, 16.06], [1.8, 4.87, 16.45], [-0.0, 6.62, 16.9], [0.01, 1.0, 17.34], [1.8, 2.74, 17.77], [0.0, 4.47, 18.18], [1.79, 6.21, 18.6], [1.8, 0.59, 19.05], [0.01, 2.35, 19.5], [1.79, 4.08, 19.92], [0.0, 5.78, 20.33], [0.0, 0.16, 20.73], [1.79, 1.98, 21.2], [0.0, 3.7, 21.74], [3.58, 3.72, 2.18], [5.36, 2.03, 2.72], [3.58, 0.22, 3.19], [3.57, 5.84, 3.6], [5.36, 4.15, 4.01], [3.57, 2.45, 4.41], [5.36, 0.7, 4.87], [5.36, 6.32, 5.32], [3.56, 4.6, 5.77], [5.35, 2.88, 6.14], [3.55, 1.17, 6.57], [3.58, 6.82, 7.01], [5.38, 5.01, 7.44], [3.55, 3.33, 7.94], [5.34, 1.66, 8.26], [5.41, 7.27, 8.69], [3.65, 5.49, 9.05], [5.34, 3.7, 9.76], [3.48, 2.19, 10.17], [5.29, 0.45, 10.27], [5.38, 5.86, 10.76], [3.67, 3.87, 12.43], [5.46, 2.29, 11.99], [3.64, 0.52, 11.96], [5.34, 5.71, 13.09], [5.41, 0.08, 13.52], [3.63, 1.86, 13.92], [5.42, 3.55, 14.22], [3.64, 5.24, 14.79], [5.37, 7.04, 15.19], [5.39, 1.43, 15.63], [3.61, 3.13, 16.05], [5.41, 4.87, 16.46], [3.6, 6.63, 16.91], [3.59, 1.0, 17.34], [5.38, 2.74, 17.78], [3.59, 4.47, 18.18], [5.38, 6.21, 18.6], [5.36, 0.59, 19.06], [3.58, 2.35, 19.51], [5.36, 4.08, 19.92], [3.58, 5.78, 20.32], [3.58, 0.16, 20.73], [5.36, 1.98, 21.2], [3.58, 3.7, 21.74], [7.15, 3.72, 2.18], [8.94, 2.03, 2.71], [7.15, 0.21, 3.2], [7.15, 5.84, 3.6], [8.94, 4.15, 4.01], [7.15, 2.44, 4.42], [8.94, 0.7, 4.86], [8.94, 6.32, 5.33], [7.16, 4.59, 5.74], [8.95, 2.88, 6.15], [7.15, 1.15, 6.6], [7.15, 6.79, 7.01], [8.92, 5.02, 7.49], [7.15, 3.3, 7.9], [8.96, 1.65, 8.28], [8.88, 7.28, 8.7], [7.11, 5.42, 9.14], [8.95, 3.7, 9.76], [7.15, 2.12, 10.08], [9.04, 0.43, 10.31], [8.79, 5.85, 10.74], [7.12, 4.22, 11.95], [8.84, 2.3, 11.99], [7.15, 0.46, 11.84], [9.0, 5.67, 13.07], [8.91, 0.09, 13.5], [7.16, 1.88, 13.84], [8.9, 3.54, 14.23], [7.17, 5.27, 14.68], [8.95, 7.04, 15.18], [8.93, 1.42, 15.63], [7.16, 3.14, 16.03], [8.92, 4.87, 16.45], [7.16, 6.62, 16.89], [7.16, 1.01, 17.38], [8.94, 2.74, 17.78], [7.16, 4.47, 18.19], [8.94, 6.21, 18.6], [8.95, 0.59, 19.06], [7.16, 2.35, 19.52], [8.95, 4.08, 19.92], [7.16, 5.78, 20.33], [7.15, 0.16, 20.73], [8.94, 1.98, 21.2], [7.15, 3.7, 21.74], [0.38, 5.84, 11.44], [1.82, 5.62, 13.28]]}, "notes_on_the_results": {"doubts": ["For Zn as an interstitial, or on a site beside an interstitial Cu atom, at the boundary: in this narrow cell it can travel through its periodic image, by a closed row of displaced atoms or by leaving a part of itself behind, which is no lone defect's route. Such forms, and the hops whose proposed paths do so, were set aside. ", "For Zn as an interstitial, or on a site beside an interstitial Cu atom, at the boundary: its highest hop along [1-40] moves 4 atoms at once, by 9.0 Å in all, in a cell only 9.1 Å wide, so its barrier may depend on that width."]}, "run_times": ["search for forms and paths on the learned potential PET-MAD, 16 runs (107 to 163 atoms): 2 to 2,328 s each on 8 vCPUs (AMD EPYC, Intel Xeon).", "search for forms and paths on the learned potential PET-MAD, 3 runs (161 to 163 atoms): 2,225 to 9,180 s each on 16 vCPUs (AMD EPYC, Intel Xeon).", "force constants on the learned potential PET-MAD, from which DFT's optimiser starts, 26 runs (161 to 163 atoms): 46 to 323 s each on 8 vCPUs (AMD EPYC, Intel Xeon).", "r²SCAN relaxations of forms, paths and saddles in the DFT code, 30 runs (161 to 163 atoms): 10 to 102 s each on one H100.", "r²SCAN single point, with a search for lower electronic states, in the DFT code, 30 runs (161 to 163 atoms): 52 to 64 s each on one H100.", "PBEsol stresses of the perfect crystal, for its lattice, in the DFT code (1 atoms): 4 s on 16 vCPUs (AMD EPYC).", "PBEsol single point, with a search for lower electronic states, in the DFT code, 12 runs (161 to 163 atoms): 26 to 32 s each on one H100.", "RPBE stresses of the perfect crystal, for its lattice, in the DFT code (1 atoms): 5 s on 16 vCPUs (AMD EPYC).", "RPBE single point, with a search for lower electronic states, in the DFT code, 12 runs (161 to 163 atoms): 27 to 41 s each on one H100.", "r²SCAN single point, with a search for lower electronic states, in the DFT code, 7 runs (107 to 162 atoms): 29 to 60 s each on one H200.", "PBEsol single point, with a search for lower electronic states, in the DFT code (162 atoms): 26 s on one H200.", "RPBE single point, with a search for lower electronic states, in the DFT code (162 atoms): 27 s on one H200.", "r²SCAN relaxations of forms, paths and saddles in the DFT code, 11 runs (107 to 108 atoms): 127 to 453 s each on 8 vCPUs (AMD EPYC, Intel Xeon).", "PBEsol single point, with a search for lower electronic states, in the DFT code, 5 runs (107 to 108 atoms): 311 to 593 s each on 8 vCPUs (AMD EPYC, Intel Xeon).", "RPBE single point, with a search for lower electronic states, in the DFT code, 5 runs (107 to 108 atoms): 339 to 633 s each on 8 vCPUs (AMD EPYC, Intel Xeon).", "r²SCAN single point, with a search for lower electronic states, in the DFT code (108 atoms): 371 s on 16 vCPUs (AMD EPYC)."]}